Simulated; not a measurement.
{"step": "Al(CH3)2F* → Al(CH3)F* + CH3*", "face": "Rh(100)", "about": "Part of a network of reactions for the thermal atomic layer deposition of Rh on itself. The slab was cut from the crystal at rev-vdW-DF2's lattice (a = 3.811 Å), and is 7.6 Å thick, with its lowest 60% of atoms held. In rev-vdW-DF2 its surface energy is 14% above that of the lowest face that was tried, (111). In rev-vdW-DF2's tests of this slab with Cl, CO and an adatom, a finer k-mesh than the energies' moved an energy of adsorption by up to 0.01 eV (0.6%), a wider cell (where the site was the same) by 0.007 eV (0.4%), and more held layers by 0.02 eV (1.1%), where the percentages are of those energies' mean size.", "method": "Plane-wave PAW DFT in our DFT code. rev-vdW-DF2 made the structures and vibrations, from starts that learned potentials proposed, and r²SCAN+rVV10, optB88-vdW and RPBE are single points on those structures. optB88-vdW is close kin to rev-vdW-DF2, so their agreement shows little, and RPBE has no dispersion, so it binds large fragments too weakly. A star marks what is adsorbed. Each fragment is alone in its cell on a clean face, where a film that grows is crowded and rough. Energies are electronic, with no zero-point energy unless they say so. The slab is Rh80, with its lowest 48 atoms held, in a cell of 1.16 nm² by 25 Å, with a dipole correction. Its k-mesh is 2×2 shifted for structures and 3×3 for energies, which are extrapolated from a Gaussian smearing of 0.2 eV. Each energy had a search for lower electronic states. rev-vdW-DF2's also tested for a magnet, and the other methods have spin only where it found one. Wavenumbers are with the slab held still, so by the reduced mass the stretch of a bond to one of its atoms is too low, by up to about half where that atom is much the lighter. Reactants and products are each at their lowest found, and apart, from runs that aren't among those timed here. Free molecules and solids were relaxed in rev-vdW-DF2 too, in cells and meshes of their own, and each method has one cutoff for them and the slab. Atoms count as bonded within 1.22 times the sum of their covalent radii plus 0.1 Å, and hollows of different stacking aren't told apart.", "search": "The learned potential PET-MAD began 18 scans and 40 guesses with the bonds half made, and refined the lowest. DFT tried 1 of the lowest paths, and a lower one may exist. Moves between sites and conformers are taken to be faster than the step. One calculator jumped between all these structures, which is the likely cause of any warning on its trajectory's energy.", "known_errors": ["Against 15 barriers of small molecules on Ru, Rh, Ir and NiAl, derived from measurements (three are those of functionals that match molecular beams, one of them RPBE), the mean absolute error was 0.41 eV (46% of the mean size) in rev-vdW-DF2, 0.50 (55%) in r²SCAN+rVV10, 0.35 (39%) in optB88-vdW and 0.16 (18%) in RPBE. On average rev-vdW-DF2 put the 7 from the gas 0.56 eV (77%) too low, the 5 splittings on the surface 0.29 eV (31%) too low and the 3 recombinations 0.28 eV (22%) too high. In rev-vdW-DF2, 29 differences between them of over 0.2 eV (0.87 on average) were 58% off, and 86% had the right sign. So rev-vdW-DF2 missed our pass mark (0.2 eV and 25%, with differences under 50% off and 85% right in sign). RPBE met it. Trends between faces are barely tested. No measured case had a halogen, a precursor or a large ligand, or was on Mo or a silicide.", "In all 26 whole reactions that were checked against tabulated enthalpies (of metal halides, carbonyls and RuO₄), all four methods put the way from the gaseous precursor to the film too far uphill, by a mean 1.6 to 1.9 eV a molecule (47% to 57% of the mean size). Their spread doesn't show this error, and how it's shared among the steps is unknown.", "A random 162 steps were searched again on PET-MAD alone, about three times as hard and from another seed. In rev-vdW-DF2 its top was over 0.1 eV lower (about 14% of a typical barrier) in 24, and that much higher in 11. Only 10 of the lower ones were converged saddles that lead to the products, and those were at most 0.5 eV lower.", "As a test of the program alone, VASP made r²SCAN+rVV10 single points on the same structures for 1099 steps of smaller fragments without spin. Its barriers differed from our DFT code's by a mean 0.004 eV (0.6% of their mean size), and by at most 0.03."], "outcome": "On the lowest proposed path DFT found no saddle, and its start relaxed straight to the products. The top is no stationary point: DFT relaxed it with its reacting coordinates held where PET-MAD's path was highest, and with springs on any other bond within the adsorbate that was about to part. Its distances from the slab were held too, as a first relaxation slid away from that point or was otherwise unsound.", "top_above_the_free_molecule_eV": {"rev-vdW-DF2": -1.09, "r²SCAN+rVV10": -1.45, "optB88-vdW": -1.18, "RPBE": -0.16, "range": "1.29 eV, 133% of their mean size (0.36 eV without RPBE)", "signs": "agree"}, "rates": {"about": "By transition-state theory, at kT/h over the highest in free energy of the top and the two sides, with no tunnelling, diffusion or count of equivalent paths. Where two fragments meet, a constant is per site, and is to be multiplied by both coverages. The adsorbate's atoms vibrate harmonically on a rigid slab, with imaginary modes and those under 50 cm⁻¹ raised to that, which understates the entropy of what is loosely bound.", "°C": [200, 300, 400], "backward": {"rev-vdW-DF2_zero_point_change_to_the_top_eV": 0.05, "rev-vdW-DF2_prefactor_over_the_top_at_300_°C_per_s": "2.9e+13", "log10_rate_constant_per_s": {"rev-vdW-DF2": [-0.3, 2.2, 3.9], "r²SCAN+rVV10": [-2.2, 0.5, 2.5], "optB88-vdW": [2.5, 4.5, 5.8], "RPBE": [4.5, 6.1, 7.2], "range": [6.7, 5.6, 4.7], "range_without_RPBE": [4.7, 4.0, 3.3]}}}, "in_rev-vdW-DF2": {"apart": {"Al(CH3)F*": "Al to 4 Rh; C to 2 Rh", "CH3*": "C to 2 Rh; H to 1 Rh"}, "along_the_path": {"top": {"eV_against_the_top_on_the_structures_mesh": 0.0, "parting_Al1–C6_Å": 1.97, "bonded": "Al to 2 Rh; F to 1 Rh"}, "after": {"eV_against_the_top_on_the_structures_mesh": -0.91, "parting_Al1–C6_Å": 3.14, "bonded": "Al to 4 Rh; C to 2 Rh; H to 1 Rh; F to 1 Rh"}}, "at_the_top": {"bonds_to_the_slab_Å": {"Al1–Rh(s)": [2.53, 3.0], "F10–Rh(s)": [2.28]}, "own_bonds_Å": {"Al1–C2": 1.99, "Al1–C6": 1.97, "Al1–F10": 1.76}, "bader_charge_e": 0.06, "bader_charges_e": {"Al1": 2.28, "C2": -0.68, "C6": -0.69, "F10": -0.83}, "work_function_eV": {"clean": 5.37, "with_it": 5.37}, "d_band_centre_of_the_bonded_atoms_when_clean_eV": -1.69, "largest_move_of_a_slab_atom_Å": 0.08, "wavenumbers_cm-1": "36i 32 47 56 93 127 138 154 181 186 248 483 504 589 592 617 639 681 1145 1157 1356 1364 1367 1381 2787 2842 2927 2932 3000 3002", "structure_Å": "Al1 0.00 0.00 2.38; C2 1.73 -0.69 3.08; H3 2.61 -0.56 2.42; H4 1.66 -1.77 3.32; H5 1.97 -0.14 4.01; C6 -1.71 -0.59 3.16; H7 -1.86 -0.04 4.11; H8 -1.70 -1.67 3.38; H9 -2.62 -0.40 2.55; F10 0.05 1.76 2.34; Rh(s) 0.07 -0.75 -0.03; Rh(s) 0.08 1.92 0.07"}}, "notes": ["Al(CH3)2F* has no energy, as it relaxed to Al(CH3)F* + CH3*.", "No barrier was sought between the gas and its adsorbed state."], "run_times": ["a search for a fragment's poses with the learned potential PET-MAD (90 atoms): 964 s on 16 vCPUs (Intel Xeon).", "a search for a step's saddles with the learned potential PET-MAD (90 atoms): 877 s on 16 vCPUs (Intel Xeon).", "rev-vdW-DF2 search for a saddle and its ends in our DFT code, with the learned potential PET-MAD choosing the steps (90 atoms): 583 s on 16 vCPUs (AMD EPYC).", "rev-vdW-DF2 relaxation of a slab in our DFT code (80 atoms): 67 s on 16 vCPUs (Intel Xeon).", "rev-vdW-DF2 single point on a slab in our DFT code, with a search for lower electronic states, 3 runs (80 to 90 atoms): 36 to 689 s each on 16 vCPUs (AMD EPYC, Intel Xeon).", "r²SCAN+rVV10 single point on a slab in our DFT code, with a search for lower electronic states, 2 runs (80 to 90 atoms): 157 to 774 s each on 16 vCPUs (AMD EPYC, Intel Xeon).", "optB88-vdW single point on a slab in our DFT code, with a search for lower electronic states, 2 runs (80 to 90 atoms): 74 to 129 s each on 16 vCPUs (AMD EPYC, Intel Xeon).", "RPBE single point on a slab in our DFT code, with a search for lower electronic states, 2 runs (80 to 90 atoms): 127 to 153 s each on 16 vCPUs (Intel Xeon).", "rev-vdW-DF2 relaxation of a held top in our DFT code, with the learned potential PET-MAD choosing the steps (90 atoms): 263 s on 16 vCPUs (Intel Xeon).", "rev-vdW-DF2 force constants of an adsorbate by finite differences in our DFT code, 2 runs (90 atoms): 631 to 895 s each on 16 vCPUs (AMD EPYC)."]}